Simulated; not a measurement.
{"formula": "Ba2YCo2F11", "space_group": "P3_2", "property": "electric field gradients and quadrupole couplings", "method": {"name": "r²SCAN+U (U = 2.3 eV on Co)", "program": "dft", "known_error": "In our tests on 74 crystals, none a known magnet or with a U, 83 quadrupole couplings lay typically 10% from the measured ones, but small ones can be far off, and in four salts with nearly degenerate d orbitals Fe's Mössbauer splittings were mostly 1.6 to 3 times too large."}, "notes": ["The gradients are for atoms at rest. Vzz is the tensor's principal value of largest size. A coupling is the size of eQVzz/h, for the isotope's tabulated quadrupole moment Q (Stone, IAEA, INDC(NDS)-0833, 2021). A site's number counts its element's sites in the structure's order.", "The gradients are those of the magnetic state, whose order, uneven filling of the orbitals or slight distortion can give a site a gradient or an asymmetry that the structure's symmetry forbids. Where it makes a site's atoms differ, the largest is given. An NQR line leaves out the hyperfine field of that order, which would split it.", "The remaining notes are on the crystal's structure and ground state.", "In our tests on five chlorides and bromides, the gap in r²SCAN with a U was up to 1.5 eV too narrow. We have tested no fluoride, whose gap may be several eV too narrow.", "r²SCAN+U can choose the wrong magnetic order, or give one to a crystal that really has none."], "caution": "Some of these results are doubtful; see the notes after them.", "structure": {"cell": {"a": 7.786, "c": 13.29}, "sites": [["Ba", "3a", 0.0107, 0.1373, 0], ["Ba", "3a", 0.2164, 0.508, 0.5365], ["Y", "3a", 0.5596, 0.2173, 0.099], ["Co", "3a", 0.042, 0.7099, 0.0933], ["Co", "3a", 0.4193, 0.0537, 0.5888], ["F", "3a", -0.0193, 0.2482, 0.6982], ["F", "3a", -0.0005, 0.6442, 0.7288], ["F", "3a", 0.1022, 0.658, 0.2369], ["F", "3a", 0.157, 0.3091, 0.2058], ["F", "3a", 0.1436, 0.0655, 0.8202], ["F", "3a", 0.2555, 0.6596, 0.0529], ["F", "3a", 0.2898, 0.2154, 0.6239], ["F", "3a", 0.4027, 0.011, 0.2153], ["F", "3a", 0.5595, 0.496, 0.0704], ["F", "3a", 0.5049, 0.1132, 0.4369], ["F", "3a", 0.6213, 0.2935, 0.925]], "relaxed_in": "r²SCAN+U (U = 2.3 eV on Co)", "starting_structure": "a calculated one from the Materials Project"}, "values": {"sites": {"Ba1": {"Vzz_1e21_V_per_m2": 11.7, "asymmetry": 0.09, "isotope": "137Ba", "quadrupole_coupling_size_MHz": 66.5, "highest_NQR_line_MHz": 33.3}, "Ba2": {"Vzz_1e21_V_per_m2": -9.67, "asymmetry": 0.54, "isotope": "137Ba", "quadrupole_coupling_size_MHz": 55.2, "highest_NQR_line_MHz": 28.9}, "Y": {"Vzz_1e21_V_per_m2": -9.45, "asymmetry": 0.27}, "Co1": {"Vzz_1e21_V_per_m2": -7.67, "asymmetry": 0.72, "Vzz_axis": "at 76° to its shortest bond (to F)", "isotope": "59Co", "quadrupole_coupling_size_MHz": 77.8, "highest_NQR_line_MHz": 15.8}, "Co2": {"Vzz_1e21_V_per_m2": 7.58, "asymmetry": 0.96, "Vzz_axis": "at 64° to its shortest bond (to F)", "isotope": "59Co", "quadrupole_coupling_size_MHz": 77.0, "highest_NQR_line_MHz": 14.9}, "F1": {"Vzz_1e21_V_per_m2": 3.16, "asymmetry": 0.57}, "F2": {"Vzz_1e21_V_per_m2": 1.9, "asymmetry": 0.38}, "F3": {"Vzz_1e21_V_per_m2": 4.74, "asymmetry": 0.79}, "F4": {"Vzz_1e21_V_per_m2": 5.82, "asymmetry": 0.32}, "F5": {"Vzz_1e21_V_per_m2": 5.23, "asymmetry": 0.34}, "F6": {"Vzz_1e21_V_per_m2": 5.53, "asymmetry": 0.49}, "F7": {"Vzz_1e21_V_per_m2": 7.39, "asymmetry": 0.57}, "F8": {"Vzz_1e21_V_per_m2": -3.35, "asymmetry": 0.09}, "F9": {"Vzz_1e21_V_per_m2": 4.22, "asymmetry": 0.65}, "F10": {"Vzz_1e21_V_per_m2": -3.35, "asymmetry": 0.77}, "F11": {"Vzz_1e21_V_per_m2": -5.86, "asymmetry": 0.13}}}, "ground_state": {"method": "r²SCAN+U", "program": "dft", "energy_above_hull_meV_per_atom": 69, "magnetic_order": "ferrimagnetic"}, "notes_on_the_results": {"notes": ["By Löwdin's projections, Co1's d orbitals hold 7.18 electrons, and dxy + dx²−y² − (dxz + dyz)/2 − dz² is −0.26, with z along the axis of Vzz; Co2's d orbitals hold 7.18 electrons, and dxy + dx²−y² − (dxz + dyz)/2 − dz² is +0.30, with z along the axis of Vzz. These counts move charge from anions to cations, so they compare only between sites with like neighbours, and to about 0.03 electron. A positive imbalance makes Vzz more positive, but uneven p orbitals, which aren't counted, often outweigh it.", "Where the asymmetry is near 1, Vzz's sign and axis say little.", "The remaining notes are on the crystal's structure and ground state.", "The crystal's relaxation moved far from the starting structure.", "Its opposed Co moments are equal, as in an antiferromagnet, and it counts as ferrimagnetic only because no symmetry relates their sites.", "The electrons with a U may settle in several states, and this is the lowest that a search found in this cell."]}, "run_times": {"this_property": ["r²SCAN+U single point with electric field gradients (48 atoms, 72 k-points, spin-polarised): 3.8 min on 16 vCPUs (Intel Xeon).", "r²SCAN+U single point (48 atoms, 72 k-points, spin-polarised): 5.6 min on 16 vCPUs (Intel Xeon).", "Together these used 2.5 vCPU-hours."]}}